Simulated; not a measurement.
{"formula": "NdWO4Cl", "space_group": "C2/m", "property": "orbital make-up of the electronic states", "method": {"name": "r²SCAN, with Löwdin's projections of the states", "program": "our DFT code", "known_error": "In our tests on 61 crystals, our DFT code and VASP agreed within 0.05 eV on a centre and 1 point on a share nine times in ten, but another choice of orbitals often changes a share by 10 to 60% of itself, and typically moves a centre by 0.1 eV, or by 0.3 for an early metal's d and 0.7 for a metal's p."}, "notes": ["Our DFT code projects the states on free atoms' orbitals, made orthogonal by Löwdin's method, and our own script averages over energy, so counts and shares are approximate.", "A shell's centre is the mean energy of the middle 80% of its filled states, over all its element's atoms, and its marks are the means around their 10% and 90% points. Its count includes its share of the bonds, so a formally empty shell has one too.", "What a shell has below the lowest energy that is counted, as in the 2s bands of N, O and F, is left out, so its count can be short.", "Energies are from the valence-band top, and states are counted down to −12 eV. A shell may have gaps between its marks, so its centre is a mean and needn't be a level. Weight in a distant band can pull a mark far out, and the centre too.", "The shares of the highest filled and the lowest empty state are means over any states that are degenerate with them. Those within 0.3 eV can differ, since a flatter band nearby can outweigh that state.", "The rest of the states lies in shells that aren't named, such as most elements' outer s, or in no orbital, as between the atoms. Most metals' empty p shells aren't projected on, so their neighbours' counts and shares take in part of that weight.", "The d shell of Nd is wide enough to take in part of the neighbours' states, so its weight in the filled states can be too high.", "These states are calculated without spin–orbit coupling, which would split W 5d.", "The remaining notes are on the crystal's structure and ground state.", "Nd is calculated as trivalent, with its 4f electrons held in the core, so their moment and levels are left out. Its PAW file is pslibrary's, regenerated with an added f projector that was set by agreement with VASP.", "The gap in r²SCAN is usually too narrow, but the 4f levels that are left out, above all Pr's and Tb's, can really lie inside a wide gap, and make the real one narrower still.", "The ground state's values with spin–orbit coupling are our DFT code's without it, plus the changes that VASP finds in r²SCAN, since our DFT code can't add it with our PAW files that hold 4f electrons in the core."], "values": {"filled_shells": {"Nd 5d": {"electrons_per_atom": 1.1, "centre_eV": -3.0, "lower_mark_eV": -4.8, "upper_mark_eV": -1.0}, "W 5d": {"electrons_per_atom": 3.1, "centre_eV": -4.31, "lower_mark_eV": -4.9, "upper_mark_eV": -3.4}, "O 2p": {"electrons_per_atom": 4.8, "centre_eV": -2.77, "lower_mark_eV": -4.7, "upper_mark_eV": -1.1}, "Cl 3p": {"electrons_per_atom": 5.5, "centre_eV": -0.87, "lower_mark_eV": -2.0, "upper_mark_eV": -0.3}}, "shares_within_0.3_eV_of_the_valence_band_top_percent": {"Cl 3p": 92, "Nd 5d": 3, "O 2p": 3, "the rest": 1}, "shares_within_0.3_eV_of_the_conduction_band_bottom_percent": {"W 5d": 48, "Nd 5d": 29, "O 2p": 18, "Cl 3p": 2, "the rest": 3}, "shares_of_the_highest_filled_state_percent": {"Cl 3p": 93, "Nd 5d": 3, "O 2p": 2, "the rest": 1}, "shares_of_the_lowest_empty_state_percent": {"W 5d": 48, "Nd 5d": 32, "O 2p": 15, "Cl 3p": 3, "the rest": 2}}, "structure": {"cell": {"a": 10.519, "b": 7.494, "c": 7.007, "beta": 106.9}, "sites": [["Nd", "4i", 0.2233, 0, 0.1161], ["W", "4i", 0.3632, 0, 0.7343], ["O", "4i", 0.2957, 0, 0.4735], ["O", "4i", 0.4618, 0, 0.2021], ["O", "8j", 0.1961, 0.3154, 0.1524], ["Cl", "4i", 0.0115, 0, 0.7622]], "relaxed_in": "r²SCAN", "starting_structure": "a calculated one from the Open Quantum Materials Database"}, "ground_state": {"method": "r²SCAN", "program": "our DFT code", "energy_above_hull_meV_per_atom": 0, "magnetic_order_without_4f_moments": "none"}, "run_times": {"this_property": ["Our DFT code, r²SCAN single point with density of states (14 atoms, 4×4×4 k-mesh, 9×9×9 k-mesh for the density of states): 30 s on 16 vCPUs (Intel Xeon)."]}}